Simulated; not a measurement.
{"property": "XPS core-level shifts at a defect", "host": "SiGe, ordered as zinc blende (the real alloy is random)", "formula": "SiGe", "space_group": "F-43m", "defect": "Pt on a site of Si", "symbol": "Pt_Si(+2)", "charge": 2, "series": ["Core-level shifts of the host's atoms around a guest on a site of Si in SiGe, ordered as zinc blende (the real alloy is random)"], "method": "Every value is calculated by DFT, and not measured, in the plane-wave PAW program VASP 6.6.1. The cell has 216 sites, on a lattice from r²SCAN in our DFT code, with one mean-value k-point, a cutoff of 410 eV, a finer grid for the density than usual and the PAW files Ge_GW, Pt and Si_GW. The Ge that gets a hole has Ge_d_GW instead, whose d shell is in the valence, both with the hole and without, but not in the relaxation or the table of atoms. The start is the lowest state of this charge in an earlier search of many sites, shapes and spins, in r²SCAN and HSE06. Its relaxation is in the meta-GGA r²SCAN, as a closed shell. That state's bonds, charges and core levels are used to choose at most three atoms, within 5.5 Å of the defect. On that structure, r²SCAN, the screened hybrid HSE06 and the GGA PBEsol give each one's binding energy as the difference of two total energies (ΔSCF), without and with a whole core hole. Its electron leaves the cell, the valence electrons relax, and the atoms and the other core electrons are held. The hole has no spin, and there is no spin–orbit coupling. Such an energy holds a constant of the PAW file, so only its shift is given, from a reference in the same supercell. Our own code aligns each cell with the perfect one by its far atoms' core levels, and takes out the potential of a charged defect's images, as Kumagai and Oba's point charges (Phys. Rev. B 89, 195205) in the crystal's calculated static permittivity. Bader charges are from critic2, with the smooth valence density summed in the whole density's basins, so they can differ from all-electron ones. The warm-ups start from neutral atoms' density, which in a charged cell draws a harmless warning from VASP's mixer (BRMIX).", "definitions": "A positive shift is to a higher binding energy. It's that between two peaks of one sample, with one Fermi level, in the limit of few defects. A defect that moves the Fermi level also moves all the peaks together, which isn't counted. A charged defect's own potential is counted, with no screening by free carriers or by a nearby defect of the other sign. The initial-state part is from the Kohn–Sham core level in the ground state, and the screening part is the rest, which is negative where the electrons screen the hole better than at the reference. The final state is the one that an SCF with a closed shell reached, and there are no satellites, widths or intensities. Few atoms lie beside a dilute defect, so a shift doesn't show that its peak could be seen. A small v is a vacancy.", "lab_check": "This method missed its lab check, whose mark was a mean miss of 25%. On 36 shifts of a host's atom with one or two known bonds changed, r²SCAN's mean miss was 0.63 eV, or 56% of the measured shifts' mean size (59% in HSE06 and 52% in PBEsol). Of the 34 that were measured at 0.3 eV or more, it gave 33 the right sign and 1 almost no shift, but it gave the smaller shift of Si–H in silicon the wrong sign. All are lines of O, C, Si, Ge or As, so no metal's line was checked, and none was measured at a lone defect in a bulk crystal. They are of the same bond at a surface, at an interface or in a film, where its strain, screening and charge differ. Our shift was too large in 13 of the 14 where our defect was charged (mostly O–H), and too small in 15 of the 22 where it was neutral. On 6 shifts between two forms of a guest, mostly in heavily doped or implanted samples, r²SCAN's mean miss was 2.55 eV (89%), with every sign right. Most of that miss is from two shifts in SiO₂ between forms of opposite charge, which it made about 2.5 times too large.", "known_error": "In our tests in r²SCAN, a cell about twice as large moved 35 shifts at 16 charged defects by a mean 0.02 eV (1.5% of their mean size) and at most 0.08, and 12 shifts at 6 neutral ones by a mean 0.04 eV (6%) and at most 0.15, at a deep defect in silicon. A cutoff of 600 eV with harder PAW files for the light elements moved 20 shifts by a mean 0.01 eV (0.7%). Like atoms' core levels in the perfect cells differ by up to 0.04 eV, and mostly by under 0.01, so a shift of under 0.1 eV means little. Searching 47 defects again, with three times the random moves, found a state that was over 0.1 eV lower at 5 of their 154 stable charges (3%), all in oxides.", "notes": ["Of the reference Pt_Si(-2): In the search for starts, the same atoms had a lower state as another defect, so this one is metastable.", "Of the reference Pt_Si(-2): In the search for starts, another spin was too close to this closed shell to tell which is lower.", "With one k-point, atoms that should be alike beside a deep defect in silicon can differ in their places and shifts, and the most shifted of them is the one given. This host's narrow gap probably gives it the same error.", "In our tests on a few gas molecules, the frozen core of this PAW file for Si made Si 2p shifts about 10% larger than all-electron ΔSCF's in PySCF with bonds to F or Cl, and about 20% with bonds to O."], "lines": [{"line": "Pt 4f", "atom": "Pt1", "which": "the defect's own Pt", "neighbours_in_r²SCAN": "4 Ge at 2.43 to 2.44 Å", "against": "the line of Pt_Si(-2) in the same crystal", "no_value": {"r²SCAN": "With the core hole, the far atoms feel about half of the usual charge or less, by a rough test of ours. So unless a filled defect level is only polarised, the valence band may have given the defect much of an electron, leaving a hole spread over the cell, whose energy this cell can't give."}}, {"line": "Ge 2p", "atom": "Ge2", "which": "the Ge whose bonds the defect changes most, or one of several such, which is on or near a site of its own, 2.4 Å from the nearest part of the defect", "neighbours_in_r²SCAN": "3 Si at 2.42 Å and 1 Pt at 2.43 Å", "against": "the line of Ge in the perfect crystal", "no_value": {"r²SCAN": "With the core hole, a level was partly filled."}}, {"line": "Si 2p", "atom": "Si16", "which": "of the Si at and around the defect, the one with the largest initial-state shift, which is on or near a site of its own, 4.0 Å from the nearest part of the defect", "neighbours_in_r²SCAN": "4 Ge at 2.39 to 2.42 Å", "against": "the line of Si in the perfect crystal", "note": "With the hole the lowest empty level lies only 0.14 eV in PBEsol above the highest filled one, at this k-point. So some charge may have fallen towards that hole, or another final state may lie close by, and this shift is less sure.", "shift_eV": {"r²SCAN": 0.4, "HSE06": 0.44, "PBEsol": 0.37}, "agreement_between_methods": "The three methods agree on the sign. They span 0.07 eV, or 17% of their mean size.", "parts_in_r²SCAN_eV": {"initial_state": 0.45, "screening": -0.05}, "alignment_and_images_included_in_r²SCAN_eV": 0.32, "reference_sites_in_r²SCAN": [{"neighbours": "4 Ge at 2.40 Å", "Bader_charge_e": 0.35}]}], "structure_in_r²SCAN": {"shape": "One Pt lies on a 4-fold site of Si, with 4 Ge at 2.43 to 2.44 Å.", "largest_force_eV_per_Å": 0.02, "triplet_above_the_closed_shell_at_this_structure_and_k_point_eV": 0.37, "references": {"Pt_Si(-2)": "One Pt lies on a 4-fold site of Si, with 4 Ge at 2.37 to 2.38 Å."}, "primitive_cell_Å": ["2.7734 -2.7734 0.0000", "-2.7734 0.0000 -2.7734", "2.7734 2.7734 0.0000"], "supercell_matrix": [[3, 6, 3], [3, 0, 3], [3, 0, -3]], "nearest_image_Å": 16.6}, "run_times": ["r²SCAN relaxation in VASP, with core levels and a triplet's single point, 2 runs (216 atoms): 1,758 to 2,126 s each on 16 vCPUs (AMD EPYC).", "r²SCAN relaxation of the perfect cell in VASP, with core levels (216 atoms): 697 s on 16 vCPUs (AMD EPYC).", "r²SCAN single point in VASP, and its Bader charges in critic2, 3 runs (216 atoms): 763 to 869 s each on 16 vCPUs (AMD EPYC).", "r²SCAN single points without a core hole and with each, in VASP, from a semilocal warm-up, 5 runs (216 atoms): 809 to 1,898 s each on 16 vCPUs (AMD EPYC, Intel Xeon).", "HSE06 single point without a core hole, in VASP, from a semilocal warm-up, 2 runs (216 atoms): 1,635 to 1,866 s each on 16 vCPUs (AMD EPYC, Intel Xeon).", "HSE06 single point with a core hole, in VASP, from a semilocal warm-up, 2 runs (216 atoms): 1,674 to 2,013 s each on 16 vCPUs (AMD EPYC).", "PBEsol single points without a core hole and with each, in VASP, from a semilocal warm-up, 2 runs (216 atoms): 514 to 1,029 s each on 16 vCPUs (AMD EPYC, Intel Xeon).", "PBEsol single point without a core hole, in VASP, from a semilocal warm-up (216 atoms): 227 s on 16 vCPUs (Intel Xeon)."]}